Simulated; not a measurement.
{"formula": "KTlZnCl4", "space_group": "P2_1/m", "property": "relaxed structure and formation energy", "method": {"name": "r²SCAN+rVV10", "program": "our DFT code"}, "notes": ["A learned potential took the relaxation's first steps, and DFT finished it. No distortion of lower symmetry was looked for, except any that an order of spins or orbitals brings, so the crystal may be unstable against one.", "The values with spin–orbit coupling rest on a further run, with no atom moved. All the others leave it out. In our tests on six compounds, our DFT code and VASP differed by 0.01 eV per atom on average in the coupling's effect on the formation energy.", "The hull is built from a list of measured and predicted phases of these elements, in the same method. Most of those were relaxed by a learned potential and then loosely by DFT, which in a few left the potential's cell as it was.", "Without spin–orbit coupling, which lowers free atoms of Tl, Pb, Bi and Po, the cohesive energy is too high.", "A label such as Cl1 counts that element's sites, in the structure's order.", "The formation energy is relative to bcc K, hcp Tl, hcp Zn and Cl₂ molecules.", "Our list of phases has no other structure of this formula, so none was compared.", "Without spin–orbit coupling, the gap in r²SCAN+rVV10 of a halide of Tl or Pb is typically about 10% too narrow.", "With spin–orbit coupling a gap in r²SCAN+rVV10 is usually too narrow, so it needn't be nearer the real one than the gap without."], "values": {"formation_energy_eV_per_atom": -1.647, "energy_above_hull_meV_per_atom": 4, "cohesive_energy_eV_per_atom": 3.1, "band_gap_eV": 4.71, "gap_is_direct": false, "least_direct_gap_eV": 4.84, "density_g_per_cm3": 3.88, "volume_Å3_per_atom": 27.54, "magnetic_order": "none", "formation_energy_with_spin_orbit_eV_per_atom": -1.619, "band_gap_with_spin_orbit_eV": 4.47, "least_direct_gap_with_spin_orbit_eV": 4.55, "dimensions_of_bonding": 3, "is_polar": false, "nearest_neighbours_Å": {"Zn–Cl": 2.23, "K–Cl": 3.09, "Tl–Cl": 3.17}, "neighbours": {"K": "9 Cl at 3.09 to 3.63 Å and 1 Zn at 3.55 Å", "Tl": "8 Cl at 3.17 to 3.56 Å", "Zn": "4 Cl (1 at 2.23, 2 at 2.26 and 1 at 2.27 Å) [ZnCl₄ tetrahedron, angles 103 to 114°]", "Cl1": "1 Zn at 2.23 Å, 1 K at 3.09 Å and 3 Tl (1 at 3.17 and 2 at 3.56 Å)", "Cl2": "1 Zn at 2.27 Å, 4 K (1 at 3.19, 1 at 3.59 and 2 at 3.63 Å) and 1 Tl at 3.26 Å", "Cl3": "1 Zn at 2.26 Å, 2 K at 3.16 and 3.29 Å and 2 Tl at 3.26 and 3.29 Å"}, "shortest_distances_of_other_pairs_Å": {"Tl–Zn": 3.79}, "lowest_mixture_of_other_formulas": [{"formula": "K2ZnCl4", "space_group": "Pna2_1", "share_of_atoms": 0.5, "formation_energy_eV_per_atom": -1.967}, {"formula": "Tl2ZnCl4", "space_group": "P2_1/m", "share_of_atoms": 0.5, "formation_energy_eV_per_atom": -1.335, "structure_is_by_analogy": true}], "energy_above_that_mixture_meV_per_atom": 4}, "structure": {"cell": {"a": 6.621, "b": 6.919, "c": 8.961, "beta": 110.05}, "sites": [["K", "2e", 0.1983, 0.25, 0.0359], ["Tl", "2e", 0.2991, 0.25, 0.5835], ["Zn", "2e", 0.7981, 0.25, 0.2168], ["Cl", "2e", 0.575, 0.25, 0.3556], ["Cl", "2e", 0.6277, 0.25, 0.9495], ["Cl", "4f", -0.0237, 0.494, 0.7239]], "relaxed_in": "r²SCAN+rVV10", "before_relaxation": {"source": "a calculated one from the Alexandria database", "space_group": "P2_1/m", "cell": {"a": 7.197, "b": 7.188, "c": 8.825, "beta": 108.24}, "sites": [["K", "2e", 0.2177, 0.25, 0.0521], ["Tl", "2e", 0.2706, 0.25, 0.5712], ["Zn", "2e", 0.7727, 0.25, 0.2006], ["Cl", "2e", 0.5804, 0.25, 0.3621], ["Cl", "2e", 0.5983, 0.25, 0.9358], ["Cl", "4f", 0.0139, 0.5023, 0.7429]]}}, "notes_on_the_results": {"notes": ["Through its 8 Cl, Tl shares edges with 4 Tl and 3 Zn, and corners with 2 Tl and 2 Zn. Through its 4 Cl, Zn shares edges with 3 Tl, and corners with 2 Tl. That count leaves out K.", "No moments survive from a start with parallel spins.", "The band gap is indirect, from a point near k = (0, 0.41, 0.5) to the zone-boundary point k = (0, 0, 0.5). The least direct gap lies at the zone-boundary point k = (0, 0, 0.5). Here k is in the reciprocal axes of the conventional cell."], "on_the_method": {"known_error": "On compounds with a large volume per atom in our tests, it missed measured formation enthalpies by 0.06 eV per atom and volumes by 1.7% on average. Its competing phases and elements may have used any of our builds. Put on one zero, their energies agreed within 0.13 meV per atom in nine of ten, but about one magnetic run in fifty ended in another state."}}, "run_times": {"relaxation_and_ground_state": ["The learned potential PET-MAD, first guess at the structure, which DFT may not use (14 atoms): 13 s on 4 vCPUs (AMD EPYC).", "Our DFT code, r²SCAN+rVV10 single point, 2 runs (14 atoms): 12 s (3×3×3 k-mesh) and 21 s (24 k-points, spin-polarised) on 4 vCPUs (Intel Xeon).", "Our DFT code, r²SCAN+rVV10 relaxation, 3 runs (14 atoms): from 11 s (96 k-points, 2 steps) to 19 s (24 k-points, 2 steps) on 16 vCPUs (Intel Xeon), summing to 49 s.", "Our DFT code, r²SCAN+rVV10 single point with band energies, 3 runs (14 atoms, 24 k-points): from 8 s (bands at 27 k-points) to 25 s (bands at 86 k-points) on 16 vCPUs (Intel Xeon), summing to 52 s.", "Our DFT code, r²SCAN+rVV10+SOC single point with band energies, 2 runs (14 atoms, 3×3×3 k-mesh): 12 s (with a search for the band edges over many further k-points) and 17 s (bands at 15 k-points) on 16 vCPUs (Intel Xeon).", "Together these used 38 vCPU-minutes."]}}